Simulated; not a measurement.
{"formula": "CoRh2Pt9", "space_group": "P4/mmm", "property": "altermagnetism and spin splitting", "method": {"name": "r²SCAN", "program": "dft", "known_error": "Its classing of a given order agreed with a second analysis for all 137 antiferromagnets in our tests, so it is as sure as the calculated order and structure."}, "notes": ["The values leave out spin–orbit coupling.", "The remaining notes are on the crystal's structure and ground state.", "r²SCAN puts the magnetic metals Cr, Fe and Co too low in energy beside many of their compounds, so one that has been made can seem unstable, most of all where that element is among its competing phases.", "r²SCAN can give a metal moments that are too large, or that the real one lacks, and can choose the wrong order."], "structure": {"cell": {"a": 3.892, "c": 11.71}, "sites": [["Co", "1a", 0, 0, 0], ["Rh", "2g", 0, 0, 0.3366], ["Pt", "1c", 0.5, 0.5, 0], ["Pt", "2e", 0, 0.5, 0.5], ["Pt", "2h", 0.5, 0.5, 0.3291], ["Pt", "4i", 0, 0.5, 0.1629]], "relaxed_in": "r²SCAN", "starting_structure": "a calculated one from the Alexandria database"}, "values": {"is_altermagnet": false, "largest_spin_moment_within_a_sphere_μB": 2.33}, "ground_state": {"method": "r²SCAN", "program": "dft", "energy_above_hull_meV_per_atom": 10, "magnetic_order": "antiferromagnetic"}, "notes_on_the_results": {"notes": ["In the calculated order, spins are parallel out to 11.67 Å, and opposed in all of the Co–Co pairs at 11.71 Å and in none at 12.31 Å. The real crystal's pattern can be another.", "It isn't an altermagnet, since a translation takes one spin's atoms to the other's, which makes the two spins' bands the same at every k-point. None of the orders that were searched is one."]}}